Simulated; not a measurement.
{"title": "Co dissolved in Ni₃Si", "series": ["Co in silicides, between the sites", "Co in silicides, on a metal's site", "Co in silicides, on a non-metal's site", "Guests in Ni₃Si, between the sites", "Guests in Ni₃Si, on the Ni site", "Guests in Ni₃Si, on the Si site"], "method": "Plane-wave PAW DFT in our DFT code, in a neutral periodic cell of the ideal crystal, of fixed size, at 0 K, with no zero-point energy or spin–orbit coupling. The learned potential PET-MAD-S 1.6 proposed starting structures, and gives none of the values. r²SCAN relaxed them with quicker settings: a 2×2×2 k-mesh, a smearing of 0.2 eV, coarser grids, larger cores for a host's late metals, and plane waves that fade out around 390 eV. r²SCAN's energies are single points at those structures, on a 7×7×7 mesh (interpolated from a coarser one) with that cutoff at 510 eV and a search for lower electronic and magnetic states, and are extrapolated from a smearing of 0.1 eV to none. PBEsol, RPBE and optB86b-vdW gave single points on the coarse mesh, with spin only where r²SCAN has moments and with those structures stretched to each one's own lattice, and take r²SCAN's correction for the mesh.", "definitions": "A solution energy is that of putting one guest atom in the crystal, and is positive where that costs energy. The guest comes from hexagonal close-packed Co, whose atoms' moments, in μB, are 1.8 in r²SCAN, 1.6 in PBEsol, 1.6 in RPBE and 1.6 in optB86b-vdW. A removed host atom goes to a reservoir at either of two limits. Each is where the host meets that pure element (face-centred cubic Ni; diamond-cubic Si) or, if that comes first, where the other element's vacancies cost nothing. Each method has its own limits, which are named as in r²SCAN. These are outer bounds, which ignore antisites, the host's other compounds and any that the guest would form. A relaxation volume is by how much the defect would swell a free crystal, from the cell's pressure. The strain energy is roughly what that swelling would take off the solution energy, and hasn't been taken off. A route's highest saddle includes the making of any vacancy, and so is its activation energy in equilibrium, along its easiest direction. Routes and sites that aren't listed aren't compared, and may be lower.", "known_errors": "These solution energies haven't been checked against measurements. Interstitials' barriers in compounds haven't been checked against measurements. In compounds, activation energies were on average 51% off the measured ones, and 9 of 10 were too high. That misses our mark for the values. In tests, a final mesh 1.6 times as dense moved 9 solution energies by 0.03 eV on average (0.9% of their size, and 0.06 eV at most). Cells of twice the size moved 15 solution energies by 0.05 eV on average (1.4% of their size, and 0.19 eV at most). VASP in our DFT code's place moved 9 solution energies by 0.01 eV on average (0.3% of their size, and 0.03 eV at most).", "doubts": ["Some of these results are doubtful; see the notes after them."], "host": {"name": "Ni₃Si", "structure": "Cu₃Au type", "space_group": "Pm-3m (221)", "r²SCAN lattice constants, Å": [3.464, 3.464, 3.464], "r²SCAN bulk modulus, GPa": 240, "supercell": "108 sites, at least 10.39 Å from their images", "formation energy, eV per atom": {"r²SCAN": -0.43, "PBEsol": -0.53, "RPBE": -0.43, "optB86b-vdW": -0.45}, "r²SCAN mean Bader charges, e": {"Ni": -0.16, "Si": 0.47}, "r²SCAN chemical potentials, in eV from the pure elements'": {"Ni-rich": {"Ni": 0.0, "Si": -1.74}, "Si-rich": {"Ni": -0.58, "Si": 0.0}}}, "sites": {"on the Ni site": {"solution energy, eV": {"against pure Ni": {"r²SCAN": 0.39, "PBEsol": 0.34, "RPBE": 0.37, "optB86b-vdW": 0.35}, "Ni-rich": {"r²SCAN": 0.39, "PBEsol": 0.34, "RPBE": 0.37, "optB86b-vdW": 0.35}, "Si-rich": {"r²SCAN": -0.19, "PBEsol": -0.36, "RPBE": -0.2, "optB86b-vdW": -0.26}}, "agreement": "r²SCAN, PBEsol, RPBE and optB86b-vdW put its value against pure Ni from 0.34 to 0.39 eV, a spread of 13% of r²SCAN's value.", "in r²SCAN": {"guest's nearest atoms' distances, Å": {"Si": [2.44, 2.44, 2.44, 2.44], "Ni": [2.45, 2.45, 2.45, 2.45, 2.45, 2.45, 2.45, 2.45]}, "guest's Bader charge, e": -0.03, "guest's Bader volume, Å³": 10.2, "guest's moment, μB": 1.18, "relaxation volume, Å³": 0.4, "guest's moment in the other methods, μB": {"PBEsol": 0.0, "RPBE": 0.2, "optB86b-vdW": 0.0}, "those distances in the perfect crystal, Å": {"Si": [2.45, 2.45, 2.45, 2.45], "Ni": [2.45, 2.45, 2.45, 2.45, 2.45, 2.45, 2.45, 2.45]}, "guest's distance from the site, Å": 0.0, "largest move of a host atom, Å": 0.01, "strain energy of the fixed cell, eV": 0.0, "atoms around the guest (x y z from it, Å)": "Si 1.73 -1.72 0.00; Si 1.72 1.73 0.00; Si -1.73 -1.72 0.00; Si -1.73 1.73 0.00; Ni 0.00 -1.73 -1.74; Ni 0.00 -1.73 1.74; Ni 0.00 1.74 1.73; Ni 1.73 0.00 -1.74; Ni 0.00 1.73 -1.74; Ni -1.73 0.00 -1.74; Ni -1.73 0.00 1.74; Ni 1.73 0.00 1.74; Ni 0.00 -3.46 0.00; Ni -3.46 0.00 0.00; Ni 3.46 0.00 0.00; Ni 0.00 3.46 0.00; Ni 0.00 0.00 -3.47; Ni 0.00 0.00 3.47"}}, "on the Si site": {"solution energy, eV": {"against pure Si": {"r²SCAN": 2.28, "PBEsol": 2.77, "RPBE": 2.28, "optB86b-vdW": 2.44}, "Ni-rich": {"r²SCAN": 0.54, "PBEsol": 0.65, "RPBE": 0.58, "optB86b-vdW": 0.63}, "Si-rich": {"r²SCAN": 2.28, "PBEsol": 2.77, "RPBE": 2.28, "optB86b-vdW": 2.44}}, "agreement": "r²SCAN, PBEsol, RPBE and optB86b-vdW put its value against pure Si from 2.28 to 2.77 eV, a spread of 21% of r²SCAN's value.", "in r²SCAN": {"guest's nearest atoms' distances, Å": {"Ni": [2.46, 2.46, 2.46, 2.46, 2.46, 2.46, 2.46, 2.46, 2.46, 2.46, 2.46, 2.46]}, "guest's Bader charge, e": 0.3, "guest's Bader volume, Å³": 10.1, "guest's moment, μB": 2.14, "relaxation volume, Å³": 1.6, "those distances in the perfect crystal, Å": {"Ni": [2.45, 2.45, 2.45, 2.45, 2.45, 2.45, 2.45, 2.45, 2.45, 2.45, 2.45, 2.45]}, "guest's distance from the site, Å": 0.0, "largest move of a host atom, Å": 0.02, "strain energy of the fixed cell, eV": 0.0, "atoms around the guest (x y z from it, Å)": "Ni 1.74 0.00 1.74; Ni 0.00 -1.74 1.74; Ni 0.00 1.74 -1.74; Ni -1.74 0.00 -1.74; Ni -1.74 0.00 1.74; Ni 0.00 -1.74 -1.74; Ni 1.74 0.00 -1.74; Ni 1.74 -1.74 0.00; Ni 1.74 1.74 0.00; Ni -1.74 -1.74 0.00; Ni 0.00 1.74 1.74; Ni -1.74 1.74 0.00; Si 3.45 0.00 0.00; Si 0.00 3.45 0.00; Si -3.45 0.00 0.00; Si 0.00 0.00 -3.45; Si 0.00 -3.45 0.00; Si 0.00 0.00 3.45"}}, "added, as an interstitial": {"solution energy, eV": {"r²SCAN": 4.13, "PBEsol": 3.97, "RPBE": 3.49, "optB86b-vdW": 3.63}, "agreement": "r²SCAN, PBEsol, RPBE and optB86b-vdW put it from 3.49 to 4.13 eV, a spread of 15% of r²SCAN's value.", "in r²SCAN": {"form": "The guest lies off the sites, 1.01 Å from the nearest. Empty or shared site: Ni (1.0 Å from the guest). An atom of Ni lies off the sites, 2.02 Å from the guest.", "guest's nearest atoms' distances, Å": {"Ni": [2.02, 2.17, 2.17, 2.41, 2.58, 2.58, 2.58, 2.58], "Si": [2.16, 2.16]}, "guest's Bader charge, e": -0.59, "guest's Bader volume, Å³": 10.9, "guest's moment, μB": 1.31, "relaxation volume, Å³": 19.2, "guest's moment in the other methods, μB": {"PBEsol": 0.3, "RPBE": 0.75, "optB86b-vdW": 0.45}, "atoms around the guest (x y z from it, Å)": "Ni 2.02 0.00 0.00; Si -0.84 1.99 0.00; Si -0.84 -1.99 0.00; Ni -0.82 0.00 2.01; Ni -0.82 0.00 -2.01; Ni -2.41 0.00 0.00; Ni 1.01 -1.68 1.67; Ni 1.01 1.68 1.67; Ni 1.01 -1.68 -1.67; Ni 1.01 1.68 -1.67; Si 2.86 -1.97 0.00; Si 2.86 1.97 0.00; Ni 2.84 0.00 2.02; Ni 2.84 0.00 -2.03; Ni -2.48 1.75 1.75; Ni -2.48 -1.75 1.75; Ni -2.48 -1.75 -1.75; Ni -2.48 1.75 -1.75", "strain energy of the fixed cell, eV": 0.25}}}, "compared": {"Ni-rich": {"lowest of these sites": {"r²SCAN": "Ni site", "PBEsol": "Ni site", "RPBE": "Ni site", "optB86b-vdW": "Ni site"}, "each route's highest saddle over the guest on its lowest site, eV": {"as an interstitial": {"r²SCAN": 3.98, "PBEsol": 3.94, "RPBE": 3.38, "optB86b-vdW": 3.57}, "by Ni vacancies": {"r²SCAN": 2.69, "PBEsol": 2.94, "RPBE": 2.4, "optB86b-vdW": 2.66}}, "lowest of these routes": {"r²SCAN": "by Ni vacancies", "PBEsol": "by Ni vacancies", "RPBE": "by Ni vacancies", "optB86b-vdW": "by Ni vacancies"}}, "Si-rich": {"lowest of these sites": {"r²SCAN": "Ni site", "PBEsol": "Ni site", "RPBE": "Ni site", "optB86b-vdW": "Ni site"}, "each route's highest saddle over the guest on its lowest site, eV": {"as an interstitial": {"r²SCAN": 4.56, "PBEsol": 4.65, "RPBE": 3.95, "optB86b-vdW": 4.17}, "by Ni vacancies": {"r²SCAN": 2.11, "PBEsol": 2.23, "RPBE": 1.83, "optB86b-vdW": 2.06}}, "lowest of these routes": {"r²SCAN": "by Ni vacancies", "PBEsol": "by Ni vacancies", "RPBE": "by Ni vacancies", "optB86b-vdW": "by Ni vacancies"}}}, "notes_on_the_results": {"doubts": ["The route by Ni vacancies has doubts, which its own record lists."]}, "run_times": ["r²SCAN relaxation of the perfect supercell, in our DFT code (108 atoms): 38 s on 16 vCPUs (AMD EPYC).", "r²SCAN single points at the full cutoff, on the fine mesh with a search for lower electronic states, and on the coarse mesh, in our DFT code, 9 runs (108 to 109 atoms): 37 to 105 s each on one H100.", "single points in PBEsol, RPBE, optB86b-vdW, in our DFT code, 4 runs (108 to 109 atoms): 25 to 190 s each on one H100.", "relaxations of a reference crystal or molecule in each functional, in our DFT code, 8 runs (1 to 8 atoms): 6 to 29 s each on 8 vCPUs (AMD EPYC).", "a search for single sites' forms with the learned potential PET-MAD-S 1.6, which only proposes structures, 2 runs (108 atoms): 54 to 63 s each on 4 vCPUs (Intel Xeon).", "r²SCAN relaxations of one site, in our DFT code, 2 runs (108 atoms): 243 to 255 s each on 8 vCPUs (AMD EPYC 9755).", "a search for forms and paths with the learned potential PET-MAD-S 1.6, which only proposes structures (109 atoms): 1,878 s on 8 vCPUs (AMD EPYC).", "a stretch of the search for the lowest path, which is many r²SCAN relaxations and elastic bands, in our DFT code (109 atoms): 789 s on one H100."]}